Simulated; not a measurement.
{"formula": "Ba2Au7Sb", "space_group": "P-4m2", "property": "band gap", "method": {"name": "HSE06, without phonons or spin–orbit coupling, but for the values that name the coupling", "program": "dft", "known_error": "In our tests HSE06 closed several narrow gaps, of up to 0.3 eV, and an optical one of 0.75 eV. A zero can also be false where the real crystal has a lower symmetry."}, "caution": "The crystal's structure or ground state is in some doubt; see the notes after the results.", "structure": {"cell": {"a": 4.543, "c": 12.01}, "sites": [["Ba", "2g", 0, 0.5, 0.2386], ["Au", "1a", 0, 0, 0], ["Au", "1b", 0.5, 0.5, 0], ["Au", "1c", 0.5, 0.5, 0.5], ["Au", "2g", 0, 0.5, 0.6406], ["Au", "2g", 0, 0.5, 0.8634], ["Sb", "1d", 0, 0, 0.5]], "relaxed_in": "r²SCAN", "starting_structure": "a calculated one from the Alexandria database"}, "values": {"band_gap_eV": 0.0, "band_gap_with_spin_orbit_eV": 0.0}, "ground_state": {"method": "r²SCAN", "program": "dft", "energy_above_hull_meV_per_atom": 85, "band_gap_eV": 0.0, "band_gap_with_spin_orbit_eV": 0.0, "magnetic_order": "none"}, "notes_on_the_results": {"notes": ["When HSE06 is made self-consistent with spin–orbit coupling, there is still no gap.", "The remaining notes are on the crystal's structure and ground state.", "Started from a learned potential's guess instead, DFT relaxes the crystal into another form, with space group P-4m2 and 25.32 Å³ per atom, which is 3 meV per atom lower."]}, "run_times": {"this_property": ["HSE06 single point with band energies (10 atoms, 72 k-points, bands at 6 k-points): 60 s on 16 vCPUs (Intel Xeon).", "r²SCAN+SOC single point with band energies (10 atoms, 100 k-points, with a search for the band edges over many further k-points): 85 s on 16 vCPUs (Intel Xeon).", "HSE06+SOC single point with band energies (10 atoms, 72 k-points, bands at 4 k-points): 3.9 min on 32 vCPUs (Intel Xeon).", "Together these used 2.7 vCPU-hours."]}}